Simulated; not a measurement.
{"formula": "Tl2CuCrS4", "space_group": "Fddd", "property": "magnetocrystalline anisotropy and orbital moments", "method": {"name": "r²SCAN with spin–orbit coupling, in the projected form, by second variation, summed by tetrahedra", "program": "dft", "known_error": "On 20 ferromagnetic metals in our tests, given their measured structures and orders, it had the measured easy direction for 16 and the anisotropy constant within a factor of two for 10, but another order can reverse its sign. r²SCAN has no unique form for spins that can tilt. On 60 random magnets with small cells, in the DFT code but with smearing, older PAW data and coarser k-meshes, the spin–orbit part in its multicollinear form, which we trust less, differed from the projected form's by a median of 21%, and had the other sign for 6. In the projected form, second variation came within 10% of self-consistent runs for 56 of the 58 of those that had both."}, "notes": ["These values belong to the calculated collinear order, which may well not be the real one, and another order would have others.", "With so heavy an element, second variation can be a third off a self-consistent result.", "The anisotropy is for 0 K, and includes the dipolar energy. We haven't tested the orbital moments against measurements.", "The remaining notes are on the crystal's structure and ground state.", "Without a U, r²SCAN can turn an insulating sulfide or selenide with moments into a metal, as r²SCAN did GaV₄S₈ in our tests, though most such metals had no gap in HSE06 either.", "r²SCAN can give a metal moments that are too large, or that the real one lacks, and can choose the wrong order."], "caution": "The crystal's structure or ground state is in some doubt; see the notes after the results.", "structure": {"origin_choice": 2, "cell": {"a": 5.41, "b": 13.218, "c": 21.678}, "sites": [["Tl", "16g", 0.125, 0.125, 0.4453], ["Cu", "8a", 0.125, 0.125, 0.125], ["Cr", "8b", 0.125, 0.125, 0.625], ["S", "32h", 0.1018, 0.281, 0.9318]], "relaxed_in": "r²SCAN", "starting_structure": "a calculated one from the Alexandria database"}, "values": {"anisotropy_constant_MJ_per_m3": 0.1, "anisotropy_energy_meV_per_magnetic_atom": 0.12, "easy_axis": "a", "hard_axis": "c", "direction_is_clear_of_the_k_point_error": true, "spin_magnetisation_T": 0.06, "orbital_moments_μB": {"spins along a": {"Cu": 0.012, "Cr": -0.006}, "spins along b": {"Cu": 0.008, "Cr": -0.005}}}, "ground_state": {"method": "r²SCAN", "program": "dft", "energy_above_hull_meV_per_atom": 57, "magnetic_order": "ferromagnetic", "kind_of_order_is_decided_in_this_method": false}, "notes_on_the_results": {"notes": ["Spin–orbit coupling is added to the collinear state by second variation. In r²SCAN the spin moments within atomic spheres are Cu −0.07, Cr 1.24, S −0.06 μB.", "The easiest direction is a. Spins along b cost 0.123 meV per magnetic atom more, and along c, the hardest, 0.264. The barrier between the first two is K = 0.102 MJ/m³, to within about 0.020 from the k-points and how they are summed.", "In meV per magnetic atom, the energy along b less that along a is made of +0.075 from spin–orbit coupling in second variation with smearing, +0.049 from removing the smearing and +0.000 from the dipolar fields between the atoms (without a sample's shape). Half the change in each element's spin–orbit energy is Tl +0.060, Cu +0.033, Cr +0.016, S −0.039. That splits what two elements cause together equally between them, and would add up to the first part if second order were exact. The shares leave out what removing the smearing adds, so they are at best a rough guide to which element causes the anisotropy.", "Orbital moments are means over a site's atoms, projected on orthogonalised (Löwdin) atomic orbitals, in second variation, and positive where parallel to the atom's spin.", "The anisotropy field 2|K|/M would be 4.3 T and the hardness 5.95, but no field, magnetic hardness or energy product is given as a value where μ₀M is under 0.2 T.", "The dipolar part is summed over the spin density of the run without spin–orbit coupling. It leaves out each atom's field on itself, taking an atom to be all the points that lie nearest to it. With touching spheres as the atoms, it would be −0.001 meV per magnetic atom, in place of +0.000.", "In its projected form, r²SCAN sees the spin density only along the direction that is being tested, so a tilt of the spins away from that direction has no exchange field.", "The finest k-mesh has 1,296 points. The directions' energies are summed on it by tetrahedra, which have no smearing but converge more slowly with the k-mesh. The density, the spin and orbital moments and the elements' shares have a Gaussian smearing of 0.1 eV. The PAW data and the cutoff, of 528 eV, are the defaults of the DFT code.", "The remaining notes are on the crystal's structure and ground state.", "The magnetic order is undecided, since the lowest states are too close to rank with confidence."]}, "run_times": {"this_property": ["r²SCAN single point (16 atoms, 162 k-points, spin-polarised): 54 s on 8 vCPUs (Intel Xeon).", "NumPy and SciPy, dipolar sum over the spin density: 13 s on 8 vCPUs (Intel Xeon).", "r²SCAN single point with force-theorem magnetic anisotropy, continued from the converged state (16 atoms, 162 k-points, 1,296-point k-mesh for the non-self-consistent bands, spin-polarised): 14 min on 8 vCPUs (Intel Xeon).", "Together these used 2.0 vCPU-hours."]}}